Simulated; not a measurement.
{"formula": "Ti3Mo2Pt", "space_group": "P4/mmm", "property": "optical response and colour of a metal", "method": {"name": "r²SCAN", "program": "dft", "known_error": "In our tests on 21 metals, its reflectance near 633 nm missed the measured one by 4 percentage points in the median, but by 19 to 28 in copper, TiN and AuAl₂, and in an earlier test by 38 in VN."}, "notes": ["The spectrum is that of independent particles, without local fields or spin–orbit coupling. The free electrons' damping isn't calculated, but taken as 0.1 eV. The transitions between bands are smeared by 0.1 eV, and their lifetimes, which would smooth peaks and dips, are left out.", "A reflectance is a flat surface's at normal incidence, and the colour is that of its mirror reflection in daylight. They and ε are means over polarisations. The film is free-standing and has that mean ε, and the sunlight is AM1.5G. The sphere is far smaller than the wavelength, and a value for a range is a mean over photon energy. The dip is the lowest clear local minimum from 390 to 750 nm, and its place is only rough.", "The lowest plasmon is taken as the first energy at which ε₁ rises through zero with an ε₂ under 2, or under 5 if that zero is sharp. The strongest peak of energy loss can lie far higher. Over 8 eV ε₁ often grazes zero, so the plasmon can be many eV wide, and another zero could have counted. Its energy hasn't been tested against measurement."], "structure": {"cell": {"a": 3.171, "c": 9.338}, "sites": [["Ti", "1a", 0, 0, 0], ["Ti", "2g", 0, 0, 0.3294], ["Mo", "2h", 0.5, 0.5, 0.1688], ["Pt", "1d", 0.5, 0.5, 0.5]], "relaxed_in": "r²SCAN", "starting_structure": "a calculated one from the Alexandria database"}, "values": {"unscreened_plasma_energy_of_free_electrons_eV": 5.03, "least_unscreened_plasma_energy_over_polarisations_eV": 4.05, "polarisation_of_plasmon_and_onset": "across c", "lowest_plasmon_eV": 11.11, "interband_onset_eV": null, "reflectance_percent": {"450 nm": 49, "550 nm": 58, "633 nm": 63, "650 nm": 64}, "permittivity_at_633_nm": {"ε1": -7.9, "ε2": 24}, "dip_in_reflectance": {"wavelength_nm": 420, "reflectance_percent": 48}, "interband_ε2": {"0.5 eV": 117, "0.75 eV": 68, "1 eV": 53, "1.25 eV": 41, "1.5 eV": 33, "2 eV": 22, "3 eV": 17, "5 eV": 14}, "plasmonic_quality_−ε1/ε2_at_633_nm": 0.34, "colour_CIELAB": {"L*": 81, "a*": 1, "b*": 8, "C*": 8}, "sunlight_absorbed_by_an_opaque_piece_percent": 35, "daylight_through_a_10_nm_film_percent": 21, "width_of_hyperbolic_range_eV": 0.0, "absorption_of_a_small_sphere_in_water_um2_per_um3": {"400 to 700 nm": 13, "700 to 1350 nm": 3.6}, "mean_interband_ε2_from_800_to_2500_nm": 58}, "ground_state": {"method": "r²SCAN", "program": "dft", "energy_above_hull_meV_per_atom": 81, "magnetic_order": "none"}, "notes_on_the_results": {"notes": ["The free electrons' plasma energy is 5.03 eV (5.5 across c and 4.0 along c). The plasmon is given for light polarised across c, where the crystal conducts best. That polarisation's ε₁ first rises through zero at 2.83 eV, but with an ε₂ of 16 that is too damped to count as a plasmon. The lowest zero that is sharp, or has little loss, is the plasmon at 11.11 eV.", "Up to 8 eV, the mean ε₂ of the transitions between bands has a local peak of 24 at 3.6 eV. For light polarised across c, the ε₂ of the transitions between bands is already over 1 at 0.3 eV, the lowest energy that is looked at, so no onset is given. A clear window, in which it stays under 1 just above the plasmon, is looked for only where the plasmon lies under 5 eV.", "At 633 nm, depending on the polarisation, it reflects 65% across c and 60% along c, a contrast of 4 points by the unrounded values.", "The absorption of a small sphere of it in water has no strong, clear peak between 0.5 and 5 eV, but rises to 36 μm² per μm³ by 5 eV. The sphere's plasmon needs ε₁ near −3.5 and a small ε₂.", "From 2.44 eV to 2.82 eV, ε₁ is negative for one polarisation and positive for another, and that is the widest of several such stretches. But to count as hyperbolic it has to be larger in size than ε₂ in both, and no such range is 0.05 eV wide. Within that stretch it comes nearest at 2.55 eV, where ε is −2.8 + 17i across c and 2.4 + 16i along c."]}, "run_times": {"this_property": ["r²SCAN single point with independent-particle optics (6 atoms, 588 k-points, 147-point k-mesh for the optics, 101 bands, k·p interpolation between the k-points): 28 s on 4 vCPUs (Intel Xeon)."]}}